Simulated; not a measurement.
{"series": "Monolayers of α-In₂Se₃'s type, with S–X–Se–Ga–S from the bottom", "what_changes": "the element X", "about": "These values are gathered from the members' own records, and the series may have further members that aren't given here. A pair of members is compared in the methods that have both. The methods disagree on it if two put it in opposite orders, each by more than any stated margin, and it's otherwise too close to tell if one is within that margin. Signs are counted likewise. A percentage is null where the mean size is within the margin. Agreement between methods doesn't show that they're right.", "quantities": [{"quantity": "the size of the polarisation, in pC/m", "methods_and_checks": ["Plane-wave PAW DFT in VASP, for free-standing layers with static nuclei, each in its method's own structure. Any values in HSE06 or the RPA are instead single points on the r²SCAN+rVV10 structures. Each layer's type of structure is assumed, and it may never have been made in that form. The cell is hexagonal, with 5 atoms. In the polar form the planes are stacked as AbBcA from the bottom, so that the lower metal is fourfold and the upper one sixfold, and reversal swaps those. The polar shift is the middle anion's height over the metals' mean. A metal counts as sixfold if its second distance to that anion is under 1.38 times its first, unless both metals' are over 1.3 times and they have slid over 0.3 of the lattice constant from the stacking AbCaB. The barrier is the top of the path over the polar form, with that form's lattice held. Polarisations, energies and gaps weren't checked against measurements. r²SCAN+rVV10's polar displacements are 21% off those measured in bulk crystals."], "members": [{"member": "AlGaS₂Se (S–Al–Se–Ga–S from the bottom)", "note": "In r²SCAN+rVV10, r²SCAN, PBEsol and LDA another form lies lower. Its two polarities differ, and r²SCAN+rVV10's barrier back is 355 meV. In r²SCAN+rVV10 and PBEsol its energies are single points with 18×18 k-points, which is finer than in most cases. Its own record lists a doubt.", "r²SCAN+rVV10": 15.37, "r²SCAN": 15.25, "PBEsol": 13.73, "LDA": 13.97, "HSE06": 15.49}, {"member": "Ga₂S₂Se (S–Ga–Se–Ga–S from the bottom)", "note": "Its own record lists a doubt.", "r²SCAN+rVV10": 12.81, "r²SCAN": 12.68, "PBEsol": 11.68, "LDA": 11.93, "HSE06": 13.34}], "agreement": {"margin": 0.1, "all methods": {"on_each_member's_sign": {"agree": 2, "disagree": 0}, "on_each_pair's_order": {"agree": 1, "disagree": 0}}, "r²SCAN against r²SCAN+rVV10": {"on_each_member's_sign": {"agree": 2, "disagree": 0}, "on_each_pair's_order": {"agree": 1, "disagree": 0}, "mean_difference": -0.125, "mean_absolute_difference_as_percent_of_the_mean_size": 0.9, "mean_absolute_difference_in_changes_between_members_as_percent_of_their_mean_size": 0.4}, "PBEsol against r²SCAN+rVV10": {"on_each_member's_sign": {"agree": 2, "disagree": 0}, "on_each_pair's_order": {"agree": 1, "disagree": 0}, "mean_difference": -1.38, "mean_absolute_difference_as_percent_of_the_mean_size": 9.8, "mean_absolute_difference_in_changes_between_members_as_percent_of_their_mean_size": 19.9}, "LDA against r²SCAN+rVV10": {"on_each_member's_sign": {"agree": 2, "disagree": 0}, "on_each_pair's_order": {"agree": 1, "disagree": 0}, "mean_difference": -1.14, "mean_absolute_difference_as_percent_of_the_mean_size": 8.1, "mean_absolute_difference_in_changes_between_members_as_percent_of_their_mean_size": 20.3}, "HSE06 against r²SCAN+rVV10": {"on_each_member's_sign": {"agree": 2, "disagree": 0}, "on_each_pair's_order": {"agree": 1, "disagree": 0}, "mean_difference": 0.325, "mean_absolute_difference_as_percent_of_the_mean_size": 2.3, "mean_absolute_difference_in_changes_between_members_as_percent_of_their_mean_size": 16.0}}}, {"quantity": "the barrier to uniform reversal with the lattice held, in meV per cell", "methods_and_checks": ["Plane-wave PAW DFT in VASP, for free-standing layers with static nuclei, each in its method's own structure. Any values in HSE06 or the RPA are instead single points on the r²SCAN+rVV10 structures. Each layer's type of structure is assumed, and it may never have been made in that form. The cell is hexagonal, with 5 atoms. In the polar form the planes are stacked as AbBcA from the bottom, so that the lower metal is fourfold and the upper one sixfold, and reversal swaps those. The polar shift is the middle anion's height over the metals' mean. A metal counts as sixfold if its second distance to that anion is under 1.38 times its first, unless both metals' are over 1.3 times and they have slid over 0.3 of the lattice constant from the stacking AbCaB. The barrier is the top of the path over the polar form, with that form's lattice held. Polarisations, energies and gaps weren't checked against measurements. r²SCAN+rVV10's polar displacements are 21% off those measured in bulk crystals."], "members": [{"member": "AlGaS₂Se (S–Al–Se–Ga–S from the bottom)", "note": "In r²SCAN+rVV10, r²SCAN, PBEsol and LDA another form lies lower. Its two polarities differ, and r²SCAN+rVV10's barrier back is 355 meV. In r²SCAN+rVV10 and PBEsol its energies are single points with 18×18 k-points, which is finer than in most cases. Its own record lists a doubt.", "r²SCAN+rVV10": 10.52, "r²SCAN": 15.71, "PBEsol": 1.61, "HSE06": 6.85}, {"member": "Ga₂S₂Se (S–Ga–Se–Ga–S from the bottom)", "note": "Its own record lists a doubt.", "r²SCAN+rVV10": 70.39, "r²SCAN": 58.9, "PBEsol": 67.91, "LDA": 62.82, "HSE06": 56.51}], "agreement": {"margin": 0.5, "all methods": {"on_each_member's_sign": {"agree": 2, "disagree": 0}, "on_each_pair's_order": {"agree": 1, "disagree": 0}}, "r²SCAN against r²SCAN+rVV10": {"on_each_member's_sign": {"agree": 2, "disagree": 0}, "on_each_pair's_order": {"agree": 1, "disagree": 0}, "mean_difference": -3.15, "mean_absolute_difference_as_percent_of_the_mean_size": 20.6, "mean_absolute_difference_in_changes_between_members_as_percent_of_their_mean_size": 27.9}, "PBEsol against r²SCAN+rVV10": {"on_each_member's_sign": {"agree": 2, "disagree": 0}, "on_each_pair's_order": {"agree": 1, "disagree": 0}, "mean_difference": -5.7, "mean_absolute_difference_as_percent_of_the_mean_size": 14.1, "mean_absolute_difference_in_changes_between_members_as_percent_of_their_mean_size": 10.7}, "HSE06 against r²SCAN+rVV10": {"on_each_member's_sign": {"agree": 2, "disagree": 0}, "on_each_pair's_order": {"agree": 1, "disagree": 0}, "mean_difference": -8.78, "mean_absolute_difference_as_percent_of_the_mean_size": 21.7, "mean_absolute_difference_in_changes_between_members_as_percent_of_their_mean_size": 17.1}}}, {"quantity": "the energy with sixfold metals and the middle anion centred (AbCaB) over the polar form's, on that form's lattice, in meV per cell", "methods_and_checks": ["Plane-wave PAW DFT in VASP, for free-standing layers with static nuclei, each in its method's own structure. Any values in HSE06 or the RPA are instead single points on the r²SCAN+rVV10 structures. Each layer's type of structure is assumed, and it may never have been made in that form. The cell is hexagonal, with 5 atoms. In the polar form the planes are stacked as AbBcA from the bottom, so that the lower metal is fourfold and the upper one sixfold, and reversal swaps those. The polar shift is the middle anion's height over the metals' mean. A metal counts as sixfold if its second distance to that anion is under 1.38 times its first, unless both metals' are over 1.3 times and they have slid over 0.3 of the lattice constant from the stacking AbCaB. The barrier is the top of the path over the polar form, with that form's lattice held. Polarisations, energies and gaps weren't checked against measurements. r²SCAN+rVV10's polar displacements are 21% off those measured in bulk crystals."], "members": [{"member": "AlGaS₂Se (S–Al–Se–Ga–S from the bottom)", "note": "In r²SCAN+rVV10, r²SCAN, PBEsol and LDA another form lies lower. Its two polarities differ, and r²SCAN+rVV10's barrier back is 355 meV. In r²SCAN+rVV10 and PBEsol its energies are single points with 18×18 k-points, which is finer than in most cases. Its own record lists a doubt.", "r²SCAN+rVV10": 54.56, "r²SCAN": 98.69, "PBEsol": -108.69, "LDA": -115.44, "HSE06": 57.93}, {"member": "Ga₂S₂Se (S–Ga–Se–Ga–S from the bottom)", "note": "Its own record lists a doubt.", "r²SCAN+rVV10": 316.81, "r²SCAN": 365.54, "PBEsol": 212.31, "LDA": 202.07, "HSE06": 360.53}], "agreement": {"margin": 0.5, "all methods": {"on_each_member's_sign": {"agree": 1, "disagree": 1}, "on_each_pair's_order": {"agree": 1, "disagree": 0}}, "r²SCAN against r²SCAN+rVV10": {"on_each_member's_sign": {"agree": 2, "disagree": 0}, "on_each_pair's_order": {"agree": 1, "disagree": 0}, "mean_difference": 46.4, "mean_absolute_difference_as_percent_of_the_mean_size": 25.0, "mean_absolute_difference_in_changes_between_members_as_percent_of_their_mean_size": 1.8}, "PBEsol against r²SCAN+rVV10": {"on_each_member's_sign": {"agree": 1, "disagree": 1}, "on_each_pair's_order": {"agree": 1, "disagree": 0}, "mean_difference": -134.0, "mean_absolute_difference_as_percent_of_the_mean_size": 72.1, "mean_absolute_difference_in_changes_between_members_as_percent_of_their_mean_size": 22.4}, "LDA against r²SCAN+rVV10": {"on_each_member's_sign": {"agree": 1, "disagree": 1}, "on_each_pair's_order": {"agree": 1, "disagree": 0}, "mean_difference": -142.0, "mean_absolute_difference_as_percent_of_the_mean_size": 76.7, "mean_absolute_difference_in_changes_between_members_as_percent_of_their_mean_size": 21.1}, "HSE06 against r²SCAN+rVV10": {"on_each_member's_sign": {"agree": 2, "disagree": 0}, "on_each_pair's_order": {"agree": 1, "disagree": 0}, "mean_difference": 23.5, "mean_absolute_difference_as_percent_of_the_mean_size": 12.7, "mean_absolute_difference_in_changes_between_members_as_percent_of_their_mean_size": 15.4}}}, {"quantity": "the polar shift, in Å", "methods_and_checks": ["Plane-wave PAW DFT in VASP, for free-standing layers with static nuclei, each in its method's own structure. Any values in HSE06 or the RPA are instead single points on the r²SCAN+rVV10 structures. Each layer's type of structure is assumed, and it may never have been made in that form. The cell is hexagonal, with 5 atoms. In the polar form the planes are stacked as AbBcA from the bottom, so that the lower metal is fourfold and the upper one sixfold, and reversal swaps those. The polar shift is the middle anion's height over the metals' mean. A metal counts as sixfold if its second distance to that anion is under 1.38 times its first, unless both metals' are over 1.3 times and they have slid over 0.3 of the lattice constant from the stacking AbCaB. The barrier is the top of the path over the polar form, with that form's lattice held. Polarisations, energies and gaps weren't checked against measurements. r²SCAN+rVV10's polar displacements are 21% off those measured in bulk crystals."], "members": [{"member": "AlGaS₂Se (S–Al–Se–Ga–S from the bottom)", "note": "In r²SCAN+rVV10, r²SCAN, PBEsol and LDA another form lies lower. Its two polarities differ, and r²SCAN+rVV10's barrier back is 355 meV. In r²SCAN+rVV10 and PBEsol its energies are single points with 18×18 k-points, which is finer than in most cases. Its own record lists a doubt.", "r²SCAN+rVV10": 0.314, "r²SCAN": 0.313, "PBEsol": 0.329, "LDA": 0.329}, {"member": "Ga₂S₂Se (S–Ga–Se–Ga–S from the bottom)", "note": "Its own record lists a doubt.", "r²SCAN+rVV10": 0.338, "r²SCAN": 0.34, "PBEsol": 0.352, "LDA": 0.35}], "agreement": {"margin": 0.01, "all methods": {"on_each_member's_sign": {"agree": 2, "disagree": 0}, "on_each_pair's_order": {"agree": 1, "disagree": 0}}, "r²SCAN against r²SCAN+rVV10": {"on_each_member's_sign": {"agree": 2, "disagree": 0}, "on_each_pair's_order": {"agree": 1, "disagree": 0}, "mean_difference": 0.0005, "mean_absolute_difference_as_percent_of_the_mean_size": 0.5, "mean_absolute_difference_in_changes_between_members_as_percent_of_their_mean_size": 12.5}, "PBEsol against r²SCAN+rVV10": {"on_each_member's_sign": {"agree": 2, "disagree": 0}, "on_each_pair's_order": {"agree": 1, "disagree": 0}, "mean_difference": 0.0145, "mean_absolute_difference_as_percent_of_the_mean_size": 4.4, "mean_absolute_difference_in_changes_between_members_as_percent_of_their_mean_size": 4.2}, "LDA against r²SCAN+rVV10": {"on_each_member's_sign": {"agree": 2, "disagree": 0}, "on_each_pair's_order": {"agree": 1, "disagree": 0}, "mean_difference": 0.0135, "mean_absolute_difference_as_percent_of_the_mean_size": 4.1, "mean_absolute_difference_in_changes_between_members_as_percent_of_their_mean_size": 12.5}}}, {"quantity": "the gap, in eV", "methods_and_checks": ["Plane-wave PAW DFT in VASP, for free-standing layers with static nuclei, each in its method's own structure. Any values in HSE06 or the RPA are instead single points on the r²SCAN+rVV10 structures. Each layer's type of structure is assumed, and it may never have been made in that form. The cell is hexagonal, with 5 atoms. In the polar form the planes are stacked as AbBcA from the bottom, so that the lower metal is fourfold and the upper one sixfold, and reversal swaps those. The polar shift is the middle anion's height over the metals' mean. A metal counts as sixfold if its second distance to that anion is under 1.38 times its first, unless both metals' are over 1.3 times and they have slid over 0.3 of the lattice constant from the stacking AbCaB. The barrier is the top of the path over the polar form, with that form's lattice held. Polarisations, energies and gaps weren't checked against measurements. r²SCAN+rVV10's polar displacements are 21% off those measured in bulk crystals."], "members": [{"member": "AlGaS₂Se (S–Al–Se–Ga–S from the bottom)", "note": "In r²SCAN+rVV10, r²SCAN, PBEsol and LDA another form lies lower. Its two polarities differ, and r²SCAN+rVV10's barrier back is 355 meV. In r²SCAN+rVV10 and PBEsol its energies are single points with 18×18 k-points, which is finer than in most cases. Its own record lists a doubt.", "r²SCAN+rVV10": 1.32, "r²SCAN": 1.349, "PBEsol": 0.921, "PBEsol with spin–orbit coupling": 0.785, "LDA": 0.867, "HSE06": 1.776}, {"member": "Ga₂S₂Se (S–Ga–Se–Ga–S from the bottom)", "note": "Its own record lists a doubt.", "r²SCAN+rVV10": 1.405, "r²SCAN": 1.375, "PBEsol": 0.946, "PBEsol with spin–orbit coupling": 0.82, "LDA": 0.948, "HSE06": 1.855}], "agreement": {"margin": 0.02, "all methods": {"on_each_member's_sign": {"agree": 2, "disagree": 0}, "on_each_pair's_order": {"agree": 1, "disagree": 0}}, "r²SCAN against r²SCAN+rVV10": {"on_each_member's_sign": {"agree": 2, "disagree": 0}, "on_each_pair's_order": {"agree": 1, "disagree": 0}, "mean_difference": -0.0005, "mean_absolute_difference_as_percent_of_the_mean_size": 2.2, "mean_absolute_difference_in_changes_between_members_as_percent_of_their_mean_size": 69.4}, "PBEsol against r²SCAN+rVV10": {"on_each_member's_sign": {"agree": 2, "disagree": 0}, "on_each_pair's_order": {"agree": 1, "disagree": 0}, "mean_difference": -0.429, "mean_absolute_difference_as_percent_of_the_mean_size": 31.5, "mean_absolute_difference_in_changes_between_members_as_percent_of_their_mean_size": 70.6}, "PBEsol with spin–orbit coupling against r²SCAN+rVV10": {"on_each_member's_sign": {"agree": 2, "disagree": 0}, "on_each_pair's_order": {"agree": 1, "disagree": 0}, "mean_difference": -0.56, "mean_absolute_difference_as_percent_of_the_mean_size": 41.1, "mean_absolute_difference_in_changes_between_members_as_percent_of_their_mean_size": 58.8}, "LDA against r²SCAN+rVV10": {"on_each_member's_sign": {"agree": 2, "disagree": 0}, "on_each_pair's_order": {"agree": 1, "disagree": 0}, "mean_difference": -0.455, "mean_absolute_difference_as_percent_of_the_mean_size": 33.4, "mean_absolute_difference_in_changes_between_members_as_percent_of_their_mean_size": 4.7}, "HSE06 against r²SCAN+rVV10": {"on_each_member's_sign": {"agree": 2, "disagree": 0}, "on_each_pair's_order": {"agree": 1, "disagree": 0}, "mean_difference": 0.453, "mean_absolute_difference_as_percent_of_the_mean_size": 33.2, "mean_absolute_difference_in_changes_between_members_as_percent_of_their_mean_size": 7.1}}}]}